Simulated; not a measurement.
{"formula": "NaCe(CO3)2", "space_group": "Pmc2_1", "property": "effective masses", "method": {"name": "r²SCAN+U without spin–orbit coupling or phonons, as the bare bands' conductivity masses, averaged over each edge's carriers at 300 K", "program": "The DFT code and BoltzTraP2 26.3.1"}, "notes": ["A carrier's mass is the harmonic mean over directions.", "The distance to the next band is the least at one k-point, among the states within 0.1 eV of the edge.", "A density-of-states mass is that of one band with both spins which would hold as many carriers.", "The moments are held in their order, which a real crystal may have lost at 300 K. Another order, even of nearly the same energy, can halve or double a heavy mass.", "Values are capped at 50 mₑ. A heavier mass is only rough, and the interpolation's noise can make it far too light.", "These masses can depend strongly on the U, and with the same U two codes differed by a quarter in one of our tests. Real carriers in such a crystal may hop as small polarons, which are left out.", "Coordinates of k are in the reciprocal axes of the conventional cell.", "The remaining notes are on the crystal's structure and ground state.", "In our tests on UO₂, CeO₂ and CeF₃, the gap in r²SCAN+U was about 1 to 3 eV too narrow (against the measured gaps in Chen and Kaltsoyannis, J. Phys. Chem. C 126, 11426, 2022; Lukens et al., Chemical Science, 2023; and Itoh et al., Journal of Luminescence, 2009).", "r²SCAN+U can choose the wrong magnetic order, or give one to a crystal that really has none."], "caution": "Some of these results are doubtful; see the notes after them.", "structure": {"cell": {"a": 5.15, "b": 6.409, "c": 7.125}, "sites": [["Na", "2a", 0, 0.0226, 0], ["Ce", "2b", 0.5, 0.3645, 0.2964], ["C", "2a", 0, 0.4677, 0.9689], ["C", "2b", 0.5, 0.0865, 0.7161], ["O", "2a", 0, 0.3553, 0.3853], ["O", "2b", 0.5, 0.2688, 0.6386], ["O", "4c", 0.2185, 0.3788, 0.0052], ["O", "4c", 0.2876, 0.009, 0.2528]], "relaxed_in": "r²SCAN+U (U = 1 eV on Ce)", "starting_structure": "a calculated one from the Materials Project"}, "values": {"electron_mass_mₑ": 41, "electron_masses_by_direction_mₑ": {"along a": 20, "along c": 48, "along b": "over 50"}, "electron_density_of_states_mass_mₑ": 16, "effective_density_of_conduction_states_at_300_K_per_cm3": 1.6e+21, "conduction_bottom_at": "zone-boundary point k = (0, 0.5, 0)", "distance_to_the_next_conduction_band_of_its_spin_eV": 0.0, "distance_to_the_conduction_bottom_of_the_other_spin_eV": 0.86, "hole_mass_mₑ": "over 50", "hole_masses_by_direction_mₑ": {"along c": "over 50", "along b": "over 50", "along a": "over 50"}, "hole_density_of_states_mass_mₑ": 27, "effective_density_of_valence_states_at_300_K_per_cm3": 3.4e+21, "valence_top_at": "zone-boundary point k = (0.5, 0.5, 0)", "distance_to_the_next_valence_band_of_its_spin_eV": 0.0, "distance_to_the_valence_top_of_the_other_spin_eV": 1.84}, "ground_state": {"method": "r²SCAN+U", "program": "dft", "energy_above_hull_meV_per_atom": 0, "magnetic_order": "ferromagnetic", "kind_of_order_is_decided_in_this_method": false}, "notes_on_the_results": {"notes": ["Electrons, whose edge lies at the zone-boundary point k = (0, 0.5, 0): 19.6 mₑ along a, 47.6 along c and 750 along b, with a harmonic mean of 40.9. Their density-of-states mass, that of one band with both spins which would hold as many carriers as all their valleys do, is 16.0 mₑ. At the edge's own wavevector, the next band of its spin lies 0.06 eV higher. Among the states within 0.1 eV of the edge, that vertical distance falls to zero. The other spin's edge lies about 0.86 eV higher.", "The valence band comes within 0.02 eV of its top at the zone-boundary point k = (0, 0.5, 0) too.", "Holes, whose edge lies at the zone-boundary point k = (0.5, 0.5, 0): 59 mₑ along c, 330 along b and 770 along a, with a harmonic mean of 140. Their band comes within 0.02 eV of that edge at the zone-boundary point k = (0, 0.5, 0), where the gap counts as direct. Their density-of-states mass, that of one band with both spins which would hold as many carriers as all their valleys do, is 26.5 mₑ. At the edge's own wavevector, the next band of its spin lies 0.04 eV lower. Among the states within 0.1 eV of the edge, that vertical distance falls to zero. The other spin's edge lies about 1.84 eV lower.", "The gap of these bands, 1.97 eV, is well under HSE06's, 4.68, so their edges may be other states than the real ones, or have other shapes.", "The conduction band may be cerium's 4f, which r²SCAN misplaces.", "The remaining notes are on the crystal's structure and ground state.", "The magnetic order is undecided, since the lowest states are too close to rank with confidence.", "The gap depends on the order: in r²SCAN+U and on the same k-points, another state, with opposed spins and no net moment, has a gap that is 0.06 eV wider."], "on_the_method": {"known_error": "We have no test on magnets or on bands as narrow as its electrons' and holes', whose masses depend strongly on the functional and the U, and whose real carriers often hop as small polarons."}}, "run_times": {"this_property": ["r²SCAN+U single point with band energies, 5 runs (20 atoms, 160 k-points, spin-polarised): from 22 s (bands at 1 k-point) to 3.5 min (bands at 320 k-points) on 16 vCPUs, summing to 7.7 min.", "BoltzTraP2, band interpolation and Boltzmann transport (20 atoms, 8 bands, 103 irreducible k-points): 5 s on 4 vCPUs (AMD EPYC).", "Together these used 2.0 vCPU-hours."]}}